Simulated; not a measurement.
{"formula": "NiAu3As8", "space_group": "R-3", "property": "electric field gradients and quadrupole couplings", "method": {"name": "r²SCAN", "program": "our DFT code", "known_error": "These runs use's own PAW data, which differ from the ground state's."}, "notes": ["The gradients are for atoms at rest. Vzz is the tensor's principal value of largest size. A coupling is the size of eQVzz/h, for the isotope's tabulated quadrupole moment Q (Stone, IAEA, INDC(NDS)-0833, 2021). A site's number counts its element's sites in the structure's order.", "Spin–orbit coupling is left out, which can move the gradients at and beside Au. In our tests it moved some heavy elements' by next to nothing, and Bi's in Bi₂Se₃ by over half."], "caution": "Some of these results are doubtful; see the notes after them.", "structure": {"cell": {"a": 8.65, "c": 10.604}, "sites": [["Ni", "3a", 0, 0, 0], ["Au", "9e", 0.5, 0, 0], ["As", "6c", 0, 0, 0.386], ["As", "18f", 0.0154, 0.2443, 0.8777]], "relaxed_in": "r²SCAN", "starting_structure": "a calculated one, made by putting other elements into a structure from the Materials Project or the Crystallography Open Database and relaxing it with the learned potential PET-OMat"}, "values": {"sites": {"Ni": {"Vzz_1e21_V_per_m2": -1.43, "asymmetry": 0.0, "isotope": "61Ni", "quadrupole_coupling_size_MHz": 5.59, "highest_NQR_line_MHz": 2.79}, "Au": {"Vzz_1e21_V_per_m2": -2.16, "asymmetry": 0.35, "Vzz_axis": "towards a neighbouring As", "isotope": "197Au", "quadrupole_coupling_size_MHz": 28.5, "highest_NQR_line_MHz": 14.5}, "As1": {"Vzz_1e21_V_per_m2": -0.31, "asymmetry": 0.0, "isotope": "75As", "quadrupole_coupling_size_MHz": 2.33, "highest_NQR_line_MHz": 1.16}, "As2": {"Vzz_1e21_V_per_m2": -5.05, "asymmetry": 0.54, "isotope": "75As", "quadrupole_coupling_size_MHz": 37.9, "highest_NQR_line_MHz": 19.9}}}, "ground_state": {"method": "r²SCAN", "program": "our DFT code", "energy_above_hull_meV_per_atom": 38, "magnetic_order": "none"}, "notes_on_the_results": {"notes": ["At Au, a coarser mesh of k-points changes the gradient by 6%.", "By Löwdin's projections in our DFT code, Au's d orbitals hold 9.42 electrons, and dxy + dx²−y² − (dxz + dyz)/2 − dz² is +0.02, with z along the axis of Vzz. These counts move charge from anions to cations, so they compare only between sites with like neighbours, and to about 0.03 electron. A positive imbalance makes Vzz more positive, but uneven p orbitals, which aren't counted, often outweigh it.", "The gradient at Au is less sure than the known error says. Those of linear gold(I) were 11 to 38% too small, and those of square-planar gold(III) up to 1.9 mm/s off, most of all where the measured one is near zero.", "The gradient at Ni is less sure than the known error says. In our repeats of gradients over 0.3 × 10²¹ V/m² that passed our other checks, our DFT code's and VASP's sizes differed by over a quarter at 17 of 48 sites of Ni, against 4% of the sites of most other elements.", "At Ni, As1 and As2, a coarser mesh of k-points may change the gradient by up to a quarter, or by 0.04 × 10²¹ V/m² where it is small."]}, "run_times": {"this_property": ["Our DFT code, r²SCAN single point with electric field gradients (12 atoms, 864 k-points): 1.7 min on 4 vCPUs (Intel Xeon).", "Our DFT code, r²SCAN single point with electric field gradients on a coarser k-mesh as a check (12 atoms, 432 k-points): 90 s on 4 vCPUs (Intel Xeon).", "Our DFT code, r²SCAN single point (12 atoms, 432 k-points): 20 s on 16 vCPUs (AMD EPYC).", "Together these used 18 vCPU-minutes."]}}